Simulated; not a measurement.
{"formula": "C12H8FeN4S2", "space_group": "C2/c", "property": "electric field gradients and quadrupole couplings", "method": {"name": "r²SCAN+rVV10", "program": "dft", "known_error": "In our tests on 74 crystals, 83 quadrupole couplings of various elements lay typically 10% from the measured ones, and within 25% four times in five, though small ones can be far off."}, "notes": ["The gradients are for atoms at rest. Vzz is the tensor's principal value of largest size. A coupling is the size of eQVzz/h, for the isotope's tabulated quadrupole moment Q (Stone, IAEA, INDC(NDS)-0833, 2021). A site's number counts its element's sites in the structure's order.", "Our tests had no ²H, and no ¹⁴N in a molecule. Where water or a CH₃, NH₃ or NH₄ group turns, a measured coupling is an average, and can be far smaller.", "The remaining notes are on the crystal's structure and ground state.", "The gap in r²SCAN+rVV10 is typically 20 to 30% too narrow, by our tests."], "caution": "Some of these results are doubtful; see the notes after them.", "structure": {"cell": {"a": 10.987, "b": 11.119, "c": 10.867, "beta": 113.21}, "sites": [["Fe", "4e", 0, 0.0027, 0.25], ["C", "4e", 0, 0.4362, 0.25], ["C", "4e", 0, 0.5681, 0.25], ["C", "8f", 0.0172, 0.2417, 0.6526], ["C", "8f", 0.0212, 0.3659, 0.651], ["C", "8f", 0.0906, 0.2461, 0.2227], ["C", "8f", 0.0911, 0.3701, 0.2175], ["C", "8f", 0.1473, 0.0003, 0.0648], ["N", "4e", 0, 0.1823, 0.25], ["N", "4e", 0, 0.8221, 0.25], ["N", "8f", 0.1031, 0.0024, 0.1467], ["H", "8f", 0.0284, 0.1907, 0.5731], ["H", "8f", 0.0372, 0.4101, 0.5698], ["H", "8f", 0.1653, 0.1951, 0.2042], ["H", "8f", 0.1663, 0.4141, 0.1928], ["S", "8f", 0.1987, 0.0044, 0.4425]], "relaxed_in": "r²SCAN+rVV10", "starting_structure": "a measured one from the Crystallography Open Database"}, "values": {"sites": {"Fe": {"Vzz_1e21_V_per_m2": 6.03, "asymmetry": 0.19}, "C1": {"Vzz_1e21_V_per_m2": 3.17, "asymmetry": 0.34}, "C2": {"Vzz_1e21_V_per_m2": 3.19, "asymmetry": 0.32}, "C3": {"Vzz_1e21_V_per_m2": 2.83, "asymmetry": 0.98}, "C4": {"Vzz_1e21_V_per_m2": 2.79, "asymmetry": 0.09}, "C5": {"Vzz_1e21_V_per_m2": -2.84, "asymmetry": 1.0}, "C6": {"Vzz_1e21_V_per_m2": 2.9, "asymmetry": 0.08}, "C7": {"Vzz_1e21_V_per_m2": -2.6, "asymmetry": 0.01}, "N1": {"Vzz_1e21_V_per_m2": -5.51, "asymmetry": 0.18, "Vzz_axis": "along b", "isotope": "14N", "quadrupole_coupling_size_MHz": 2.72, "highest_NQR_line_MHz": 2.16}, "N2": {"Vzz_1e21_V_per_m2": -5.56, "asymmetry": 0.16, "Vzz_axis": "along b", "isotope": "14N", "quadrupole_coupling_size_MHz": 2.75, "highest_NQR_line_MHz": 2.17}, "N3": {"Vzz_1e21_V_per_m2": -2.72, "asymmetry": 0.98, "isotope": "14N", "quadrupole_coupling_size_MHz": 1.34, "highest_NQR_line_MHz": 1.34}, "H1": {"Vzz_1e21_V_per_m2": 2.86, "asymmetry": 0.08, "isotope": "2H", "quadrupole_coupling_size_MHz": 0.197, "highest_NQR_line_MHz": 0.152}, "H2": {"Vzz_1e21_V_per_m2": 2.87, "asymmetry": 0.07, "isotope": "2H", "quadrupole_coupling_size_MHz": 0.198, "highest_NQR_line_MHz": 0.152}, "H3": {"Vzz_1e21_V_per_m2": 2.85, "asymmetry": 0.07, "isotope": "2H", "quadrupole_coupling_size_MHz": 0.197, "highest_NQR_line_MHz": 0.152}, "H4": {"Vzz_1e21_V_per_m2": 2.88, "asymmetry": 0.07, "isotope": "2H", "quadrupole_coupling_size_MHz": 0.199, "highest_NQR_line_MHz": 0.153}, "S": {"Vzz_1e21_V_per_m2": 21.6, "asymmetry": 0.45, "isotope": "33S", "quadrupole_coupling_size_MHz": 36.3, "highest_NQR_line_MHz": 18.7}}}, "ground_state": {"method": "r²SCAN+rVV10", "program": "dft", "energy_above_hull_meV_per_atom": 249, "magnetic_order": "none"}, "notes_on_the_results": {"notes": ["By Löwdin's projections, N1's p orbital along the axis of Vzz holds 1.49 electrons, and the two across it 1.20 each on average; N2's p orbital along the axis of Vzz holds 1.49 electrons, and the two across it 1.20 each on average; N3's p orbital along the axis of Vzz holds 1.41 electrons, and the two across it 1.26 each on average. These counts move charge from anions to cations, so they compare only between sites with like neighbours, and to about 0.03 electron. In our tests such counts followed large changes of a gradient, but not always those of about 10%.", "Where the asymmetry is near 1, Vzz's sign and axis say little.", "The remaining notes are on the crystal's structure and ground state.", "Its volume ends 11% smaller than in the measured structure from which it began. The calculation leaves out thermal and zero-point expansion.", "An atom of Fe has a shortest bond of 1.88 Å, against 2.11 in the starting structure. So it may have ended in a lower spin state than the real crystal's, and then the structure, moments and gap aren't the real one's."]}, "run_times": {"this_property": ["r²SCAN+rVV10 single point with electric field gradients (54 atoms, 64 k-points): 18 s on 16 vCPUs (AMD EPYC).", "r²SCAN+rVV10 single point (54 atoms, 64 k-points): 32 s on 16 vCPUs (AMD EPYC).", "Together these used 13 vCPU-minutes."]}}